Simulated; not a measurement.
{"molecule": "Te(tBu)2", "what": "The cross section and rate for the ionisation of bis(tert-butyl)tellurium by electrons, with its polarisability, in the gas", "formula": "C8H18Te", "ligands": {"tBu": "tert-butyl"}, "about": "Each species is calculated as one molecule in vacuum, in its lowest form found. Molecules are chosen to fill series, and some have never been made.", "series": ["The ions of M(tBu)2, in the gas", "The ions of Te(tBu)X, in the gas", "The ions of TeX2, in the gas", "The ions of TeH₂₋ₙ(tBu)ₙ, in the gas", "The ions of Te(tBu)₂₋ₙFₙ, in the gas", "The ions of Te(tBu)₂₋ₙClₙ, in the gas"], "method": {"structure": "The lowest form found of the neutral, a singlet, from starts that the learned potential OrbMol-v2 proposed. It was relaxed in ωB97X-D3(BJ), in PySCF.", "cross_section": "The binary-encounter-Bethe (BEB) model of Kim and Rudd (Phys. Rev. A 50, 3954), a formula with no fitted constant, on the binding and kinetic energies of Hartree–Fock orbitals from PySCF 2.15.1. Those are in def2-TZVP. The level with the largest share (94%) of the orbital that ωB97X-D3(BJ)'s ion lacks is moved to ωB97M-V's vertical ionisation energy, as is any that lies above that, and the others keep Hartree–Fock's energies, which are often too deep. The rates depend strongly on those levels, so they're rougher than the peak. It's the total over all the ions that a collision gives, but leaves out excitation followed by autoionisation. Orbitals of like energies are listed together. Atoms beyond Ne have that basis uncontracted, and SBKJC core potentials, after Huo and Kim (Chem. Phys. Lett. 319, 576). Ionisation from those cores is left out.", "on_G₀W₀'s_levels": "The same sum, on ωB97X-D3(BJ)'s orbitals in that basis, with their binding energies from PySCF's G₀W₀ (density-fitted, by analytic continuation), and with no level moved. Each estimates a band of the photoelectron spectrum, without spin–orbit coupling, though beyond about 20 eV a real band often breaks up into satellites. Levels that DFT puts deeper than 40 eV only keep DFT's energies, and are marked so. A level's make-up is Löwdin's, in the free atoms' orbitals.", "dipole_and_polarisability": "ωB97M-V without its VV10 term, in PySCF, with all electrons in x2c-TZVPPall and diffuse functions. The polarisability is the electronic part alone, from the dipole in small static fields."}, "checks_against_measurements": ["On 13 measured peak cross sections of main-group molecules (etchants, CO2 and halides of Si, Ga, Ge and Sn), BEB on Hartree–Fock's levels is off by a mean of 1.54 Å² (20.6%), and it misses the limits that were set beforehand (20% in values, 50% in their differences, and 85% of those with the right sign). Its mean signed error is -9.8%, and its largest is 3.71 Å². Its differences between related molecules are 38% off, and 10 of the 11 that are clearly not zero have the right sign. On those 13, BEB on G₀W₀'s levels is off by 22.7%, and misses the limits too. On 7 more (alcohols, oxides of nitrogen and C2H2), which are too few to judge, the two are off by 12.5% and 20.6%, or 16.1% and 19.5% with a rough value for SiMe4.", "The rates, and the cross sections away from the peak, aren't checked.", "On 240 measured photoelectron bands up to 20 eV, of 50 small closed-shell molecules with no metal (matched in order), G₀W₀ is off by a mean of 0.24 eV (1.6%) and at most 1.0 eV, which passes the limit of 3% that was set beforehand. On 58 measured first bands of closed shells, many with heavy atoms, G₀W₀ is off by a mean of 0.15 eV (1.3%) and at most 0.5 eV, which passes the limit of 3% that was set beforehand. Radicals' aren't checked.", "On 16 measured polarisabilities (of hydrides, halides, three metallocenes and OsO4), ωB97M-V is off by a mean of 0.31 Å³ (3.6%), which passes the limit of 6% that was set beforehand, as do its trends. It had no case like this one, so this counts as unchecked."], "vertical_ionisation_energy_eV": {"ωB97M-V": 7.36, "PBE0-D3(BJ)": 7.24, "r²SCAN-D4": 7.22, "B2GP-PLYP-D3(BJ)": 7.31, "CCSD(T)": 7.42}, "Hartree–Fock_orbitals_[binding_eV,kinetic_eV,electrons]": [[7.6, 13.8, 2, "moved to the ionisation energy"], [9.6, 21.3, 2], [10.3, 28.5, 2], [12.8, 34.3, 4], [13.1, 33.5, 4], [14.1, 28.5, 4], [14.7, 27.2, 6], [14.9, 26.2, 2], [15.7, 23.4, 2], [16.2, 26.4, 4], [16.6, 25.1, 4], [17.0, 23.3, 2], [19.2, 28.4, 2], [20.3, 34.5, 2], [22.4, 19.9, 2], [25.5, 34.7, 8], [29.7, 33.8, 4], [305.6, 435.9, 16]], "BEB_cross_section_Å²": {"8 eV": 0.284, "10 eV": 1.24, "12 eV": 2.58, "15 eV": 4.98, "20 eV": 10.8, "30 eV": 19.1, "50 eV": 25.6, "70 eV": 26.7, "100 eV": 25.5, "200 eV": 19.7, "500 eV": 11.4, "1000 eV": 6.83}, "its_peak": {"eV": 69, "Å²": 26.7}, "BEB_rate_coefficient_for_Maxwellian_electrons_m³_per_s": {"kT = 2 eV": {"value": 1.5e-15, "with_the_methods'_highest_and_lowest_ionisation_energies": [1.5e-15, 1.6e-15]}, "kT = 3 eV": {"value": 8.5e-15, "with_the_methods'_highest_and_lowest_ionisation_energies": [8.3e-15, 8.8e-15]}, "kT = 5 eV": {"value": 4.4e-14, "with_the_methods'_highest_and_lowest_ionisation_energies": [4.3e-14, 4.5e-14]}, "kT = 10 eV": {"value": 2e-13, "with_the_methods'_highest_and_lowest_ionisation_energies": [2e-13, 2e-13]}}, "on_G₀W₀'s_levels": {"G₀W₀_levels_[binding_eV,kinetic_eV,electrons,make-up]": [[7.4, 14.5, 2, "95% Te 5p"], [9.2, 22.5, 2, "52% Te 5p, 31% C 2p"], [9.8, 29.5, 2, "52% C 2p, 26% Te 5p"], [11.9, 34.7, 6, "73% C 2p, 24% H 1s"], [12.2, 33.9, 2, "73% C 2p, 24% H 1s"], [13.2, 29.2, 4, "57% C 2p, 42% H 1s"], [13.6, 28.0, 4, "62% C 2p, 36% H 1s"], [13.9, 26.8, 4, "60% C 2p, 36% H 1s"], [14.6, 24.2, 2, "49% C 2p, 28% H 1s"], [15.0, 26.9, 4, "68% C 2p, 26% H 1s"], [15.3, 25.4, 4, "66% C 2p, 27% H 1s"], [15.7, 23.9, 2, "67% C 2p, 24% H 1s"], [17.3, 31.4, 2, "45% C 2p, 24% H 1s"], [18.1, 35.2, 2, "39% C 2p, 30% C 2s"], [19.7, 18.3, 2, "45% Te 5s, 32% C 2p"], [22.3, 35.5, 8, "48% C 2s, 33% H 1s"], [25.4, 34.2, 4, "65% C 2s"], [279.6, 435.5, 16, "99% C 1s", "DFT's"]], "BEB_cross_section_Å²": {"8 eV": 0.28, "10 eV": 1.32, "12 eV": 2.75, "15 eV": 6.04, "20 eV": 12.9, "30 eV": 22.3, "50 eV": 29.1, "70 eV": 29.9, "100 eV": 28.5, "200 eV": 21.8, "500 eV": 12.5, "1000 eV": 7.46}, "its_peak": {"eV": 66, "Å²": 30.0}, "BEB_rate_coefficient_for_Maxwellian_electrons_m³_per_s": {"kT = 2 eV": 1.7e-15, "kT = 3 eV": 9.7e-15, "kT = 5 eV": 5.1e-14, "kT = 10 eV": 2.3e-13}, "agreement": "Its first level, at 7.35 eV, is within 1% of ωB97M-V's vertical ionisation energy without its spin–orbit shift. Its peak is 12% above that on Hartree–Fock's levels, and its rate at kT = 3 eV is 15% above theirs."}, "in_ωB97M-V": {"dipole_moment_D": 1.41, "mean_polarisability_Å³": 21.6}, "atoms_in_ωB97X-D3(BJ)_Å": "Te 0.000 0.000 0.000; C -2.422 0.027 1.873; C -1.484 1.027 1.193; C -2.266 1.843 0.156; C -0.847 1.964 2.218; H -1.893 -0.607 2.599; H -2.901 -0.634 1.135; H -3.217 0.571 2.416; H -2.693 1.199 -0.630; H -1.627 2.598 -0.329; H -3.103 2.367 0.649; H -0.147 2.667 1.743; H -0.304 1.411 2.999; H -1.636 2.552 2.721; C 0.804 -1.445 2.600; C 1.461 -0.748 1.410; C 2.390 0.375 1.877; C 2.257 -1.766 0.584; H 0.109 -2.234 2.274; H 1.582 -1.912 3.230; H 0.249 -0.739 3.236; H 3.173 -0.040 2.538; H 2.884 0.862 1.023; H 1.850 1.149 2.441; H 1.624 -2.608 0.261; H 2.700 -1.304 -0.313; H 3.085 -2.172 1.193", "run_times": ["ωB97X-D3(BJ) relaxations of a neutral species, with its vibrations, and its single points in four functionals and with spin–orbit coupling, and its ions at that structure, its Hartree–Fock orbitals and its dipole in small fields, in PySCF (27 atoms): 728 s on 16 vCPUs (AMD EPYC).", "ωB97X-D3(BJ) single points of a neutral and its cation, with the neutral's Hartree–Fock orbitals and G0W0 levels, in PySCF (27 atoms): 270 s on 16 vCPUs (AMD EPYC)."]}